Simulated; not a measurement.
{"material": "amorphous SiO₂/largely crystalline HfO₂ with an oxide layer of 75% Tc and 25% Te", "family": "dipole layers between amorphous silica and largely crystalline hafnia", "design": {"dopant": "Te", "codopant": "Tc", "share": 75}, "added_cations_1e14_per_cm2": {"Tc": 5.44, "Te": 1.81}, "method": "Learned potentials made this structure. NEP89 quenched the two films, and PET-MAD relaxed them, and then, with every mass set to 25 u, melted the middle of the stack at 5000 K, held it at 3200 K for 4.5 ps, cooled it to 1400 K in 9 ps and then to 100 K, and relaxed it. r²SCAN at 500 eV (PAW, Γ point, dipole correction) then relaxed it for up to 12 steps, towards 0.12 eV/Å. Atoms tagged 0 stayed where the potentials put them, and those tagged 2 moved as one body. The undoped stacks' and crystalline oxides' values were calculated beforehand in the DFT code, with the same PAW files. A threshold shift is the vacuum step of a blank, which is the same stack with a layer of HfO₂, less this stack's. In trials with Tc alone, no chain of bonds joined the silica to the hafnia in 8 of 11 cells. The shift of such a cell is that of two separate faces with the oxide between them, and not of a bonded gate stack.", "check_against_measurements": "This method missed its check: for six elements, differences between mean shifts were 0.32 V off, where 0.25 was allowed and predicting no change gives 0.44. That supports a large change's direction, and not its size. The other quantities are unchecked. No measured shift was compared for Tc. No measured shift was compared for Te.", "limits": "There is no silicon channel, gate metal or fixed charge, and the layer was put at the interface by hand. The potentials have no explicit long-range electrostatics. PET-MAD's energies favour large dipoles more than r²SCAN's do, so it probably exaggerates differences between layers. The slab's free faces can set its gap. The melt's height is fixed by an assumed volume for each oxide, which the added thickness mostly repeats.", "note": "This is one small glass. Its step scatters from glass to glass by 0.6 to 1.2 V, depending on the layer, so only the mean of many is a prediction. A state's shares are as the DFT code divides it among the atoms, and another division would give other shares.", "zero_of_the_shifts": "The blank only adds HfO₂ to HfO₂, which should shift nothing, yet its vacuum step lies 0.26 ± 0.05 V from that of the stack with no layer, for an unknown cause. So the zero of these shifts is unsure by about that much, and those from the blank were mostly more negative than the measured ones.", "left_out_of_the_mean_because": "the gap was under 0.2 eV", "r2SCAN": {"vacuum_step_hafnia_less_silica_eV": -0.243, "slab_gap_eV": 0.042, "highest_filled_state_shares": {"O": 0.85, "Si": 0.0, "Hf": 0.04, "Tc": 0.01, "Te": 0.1}, "lowest_empty_state_shares": {"O": 0.48, "Si": 0.01, "Hf": 0.0, "Tc": 0.51, "Te": 0.0}, "threshold_shift_V": -1.179, "largest_force_left_eV_per_angstrom": 1.056, "dopants": {"Tc": {"effective_coordination_number": 3.84, "oxygen_bond_angstrom": 1.714, "share_of_its_oxygens_on_Si": 0.17, "share_of_its_oxygens_on_Hf": 0.25}, "Te": {"effective_coordination_number": 3.57, "oxygen_bond_angstrom": 1.942, "share_of_its_oxygens_on_Si": 0.25, "share_of_its_oxygens_on_Hf": 0.62}}, "Si_O_Si_bridges": 45, "oxygens_on_one_Si": 6, "O_O_bonds": 0}, "structure_from_the_learned_potentials": {"cell_angstrom": [10.5, 10.5, 32.0], "elements": "O O Si O O O O O O Si Si O Si Si Si O O O Si O O O Si O O O Si Si O O Si O O O Si O Si O O Si O O O O O Si O Si O Si Si O O Si Si Si O O O O O Si O O O O Si Si O O O O Hf Hf O Hf O O Hf O Hf O O Hf Hf O Hf O Hf O O O O O O Hf O O O O O Hf O Hf O O Hf Hf O O Hf O O O O O O O O O Hf O O O O Hf O O Hf Hf Hf O O Hf O Hf Hf O O O O O Hf O Tc Tc O O O O Tc O O O O O O Te Te O Tc O O O O O Tc O O O O Tc O O O O O", "tags": "100001000111110101000100000111101001000111011101100111001001000100101010111212121111222121222211111122111121212122212122121122121111222222221122111111111111111111111111111111111", "positions_angstrom": [[5.183, 4.426, 10.201], [2.27, 1.735, 8.464], [4.449, 5.534, 6.266], [8.019, 7.15, 5.274], [8.524, 3.012, 6.498], [0.332, 4.638, 10.609], [5.318, 6.712, 5.525], [0.569, 9.319, 8.714], [6.514, 10.289, 7.764], [2.974, 0.792, 9.596], [0.643, 10.002, 13.833], [5.69, 8.648, 9.682], [9.437, 1.394, 12.269], [3.126, 10.375, 12.25], [6.81, 8.898, 8.581], [0.061, 0.938, 13.347], [5.598, 1.404, 5.901], [8.321, 9.043, 9.206], [6.651, 0.181, 6.166], [6.735, 7.722, 7.471], [9.37, 0.597, 7.917], [6.289, 0.324, 11.297], [8.494, 4.187, 7.611], [1.124, 5.967, 8.389], [9.398, 8.479, 6.964], [2.342, 7.92, 7.242], [1.857, 1.486, 6.876], [9.656, 3.58, 10.269], [4.348, 1.503, 10.091], [7.088, 0.657, 16.588], [7.395, 3.54, 12.247], [7.057, 4.287, 8.311], [4.903, 6.761, 11.223], [2.818, 5.676, 6.172], [5.484, 4.293, 8.656], [5.297, 4.857, 18.419], [4.62, 2.615, 6.399], [8.17, 0.663, 5.729], [8.886, 5.684, 7.194], [7.244, 9.987, 12.292], [2.225, 9.968, 13.514], [6.66, 8.491, 12.108], [1.88, 10.378, 6.644], [4.021, 9.125, 11.741], [10.028, 2.138, 10.944], [1.288, 5.8, 9.992], [4.791, 5.529, 7.861], [4.216, 5.33, 11.106], [8.714, 10.491, 11.864], [1.972, 9.331, 7.877], [1.638, 6.504, 6.923], [8.232, 4.023, 10.935], [8.397, 2.454, 12.968], [5.31, 8.303, 11.203], [9.27, 1.555, 6.594], [6.573, 7.714, 5.852], [0.914, 7.15, 10.829], [0.367, 1.914, 6.317], [4.869, 4.063, 5.666], [6.04, 2.774, 11.842], [4.868, 2.918, 8.0], [9.285, 6.987, 6.312], [3.149, 9.836, 8.869], [6.854, 4.774, 13.157], [9.59, 3.572, 8.639], [6.321, 9.27, 5.379], [5.199, 1.486, 11.466], [9.541, 9.507, 8.22], [2.209, 0.444, 11.011], [3.066, 2.214, 6.079], [2.787, 5.353, 10.391], [0.346, 6.641, 5.921], [4.694, 4.422, 22.642], [8.458, 4.398, 22.414], [10.055, 0.042, 23.031], [3.086, 0.655, 25.189], [0.994, 7.647, 21.951], [8.335, 9.747, 24.71], [1.489, 9.496, 22.577], [6.584, 7.342, 26.724], [4.788, 9.91, 22.634], [6.316, 8.503, 22.643], [6.329, 3.352, 22.28], [6.887, 1.943, 20.935], [10.085, 5.903, 25.2], [3.081, 4.528, 26.674], [8.338, 3.238, 26.297], [8.233, 0.288, 20.869], [4.836, 8.49, 26.295], [6.745, 5.874, 23.025], [1.336, 7.019, 24.908], [4.834, 1.773, 24.904], [4.836, 7.021, 24.906], [3.083, 9.779, 26.657], [8.732, 8.048, 21.603], [10.374, 8.019, 20.095], [4.238, 7.946, 19.61], [8.598, 2.463, 21.99], [0.398, 9.818, 15.44], [10.126, 5.273, 23.101], [10.084, 7.341, 26.723], [3.085, 5.902, 25.201], [4.782, 5.97, 21.246], [10.137, 1.298, 21.128], [3.386, 8.583, 22.026], [9.174, 6.767, 19.212], [6.584, 5.905, 25.198], [1.474, 4.198, 22.635], [10.089, 2.088, 26.717], [2.779, 3.664, 18.346], [8.335, 8.492, 26.295], [4.191, 4.739, 12.629], [8.34, 4.497, 24.718], [1.339, 1.772, 24.898], [1.331, 9.744, 24.71], [7.083, 10.329, 13.875], [6.588, 9.784, 26.667], [0.411, 1.94, 19.439], [4.841, 9.745, 24.711], [10.09, 4.531, 26.675], [8.164, 9.671, 22.56], [3.085, 2.085, 26.724], [2.033, 4.885, 20.79], [4.869, 2.627, 20.079], [4.831, 4.495, 24.718], [4.835, 3.238, 26.299], [10.362, 9.461, 18.329], [6.586, 4.531, 26.669], [2.742, 6.829, 21.076], [0.9, 3.819, 19.348], [8.576, 4.818, 19.052], [2.982, 5.801, 23.088], [8.334, 7.022, 24.906], [10.087, 0.653, 25.191], [6.585, 2.091, 26.72], [1.336, 8.488, 26.295], [6.585, 0.656, 25.192], [3.088, 7.339, 26.726], [10.085, 9.782, 26.666], [8.337, 1.772, 24.904], [3.825, 10.286, 18.222], [3.049, 0.344, 23.086], [1.338, 3.237, 26.296], [1.336, 4.493, 24.715], [4.924, 9.457, 19.158], [4.497, 3.38, 18.542], [0.756, 2.449, 22.215], [0.685, 10.0, 20.832], [4.681, 10.432, 15.474], [8.881, 6.644, 12.129], [5.293, 5.539, 13.959], [9.855, 4.304, 20.609], [6.525, 0.53, 23.009], [5.36, 10.476, 20.612], [9.593, 1.31, 16.972], [4.162, 1.071, 12.655], [10.424, 8.751, 13.115], [0.074, 6.872, 12.609], [6.591, 6.937, 21.343], [9.332, 5.589, 14.946], [8.157, 6.385, 15.861], [5.92, 2.303, 14.711], [4.829, 4.72, 15.325], [4.981, 2.379, 17.286], [7.561, 5.326, 20.819], [3.251, 3.206, 22.727], [6.147, 0.709, 15.201], [7.519, 3.002, 19.45], [6.296, 9.131, 18.249], [4.51, 7.022, 13.919], [6.731, 6.682, 14.884], [0.252, 0.122, 17.091], [1.721, 0.869, 17.312], [10.196, 4.388, 17.981], [8.778, 7.859, 16.364], [1.59, 7.259, 19.52], [7.648, 5.387, 17.191]]}, "structure_after_r2SCAN": {"cell_angstrom": [10.5, 10.5, 32.0], "elements": "O O Si O O O O O O Si Si O Si Si Si O O O Si O O O Si O O O Si Si O O Si O O O Si O Si O O Si O O O O O Si O Si O Si Si O O Si Si Si O O O O O Si O O O O Si Si O O O O Hf Hf O Hf O O Hf O Hf O O Hf Hf O Hf O Hf O O O O O O Hf O O O O O Hf O Hf O O Hf Hf O O Hf O O O O O O O O O Hf O O O O Hf O O Hf Hf Hf O O Hf O Hf Hf O O O O O Hf O Tc Tc O O O O Tc O O O O O O Te Te O Tc O O O O O Tc O O O O Tc O O O O O", "tags": "100001000111110101000100000111101001000111011101100111001001000100101010111212121111222121222211111122111121212122212122121122121111222222221122111111111111111111111111111111111", "positions_angstrom": [[5.149, 4.439, 10.192], [2.27, 1.735, 8.464], [4.449, 5.534, 6.266], [8.019, 7.15, 5.274], [8.524, 3.012, 6.498], [0.449, 4.602, 10.586], [5.318, 6.712, 5.525], [0.569, 9.319, 8.714], [6.514, 10.289, 7.764], [3.018, 0.796, 9.588], [0.855, 10.092, 13.977], [5.672, 8.62, 9.654], [9.6, 1.33, 12.221], [3.279, 10.424, 12.269], [6.81, 8.898, 8.581], [0.19, 0.942, 13.348], [5.598, 1.404, 5.901], [8.321, 9.037, 9.205], [6.651, 0.181, 6.166], [6.735, 7.722, 7.471], [9.37, 0.597, 7.917], [6.479, 0.316, 11.128], [8.494, 4.187, 7.611], [1.124, 5.967, 8.389], [9.398, 8.479, 6.964], [2.342, 7.92, 7.242], [1.857, 1.486, 6.876], [9.768, 3.561, 10.255], [4.438, 1.449, 10.018], [7.486, 0.474, 16.405], [7.53, 3.458, 12.197], [7.057, 4.287, 8.311], [4.988, 6.767, 11.295], [2.818, 5.676, 6.172], [5.484, 4.293, 8.656], [6.053, 5.317, 18.776], [4.62, 2.615, 6.399], [8.17, 0.663, 5.729], [8.886, 5.684, 7.194], [7.424, 9.972, 12.135], [2.421, 10.084, 13.571], [6.814, 8.487, 11.992], [1.88, 10.378, 6.644], [4.138, 9.133, 11.788], [10.161, 2.118, 10.906], [1.306, 5.851, 10.013], [4.791, 5.529, 7.861], [4.264, 5.366, 11.153], [8.927, 10.417, 11.751], [1.972, 9.331, 7.877], [1.638, 6.504, 6.923], [8.378, 4.047, 10.948], [8.498, 2.342, 12.894], [5.398, 8.298, 11.204], [9.27, 1.555, 6.594], [6.573, 7.714, 5.852], [0.816, 7.163, 10.868], [0.367, 1.914, 6.317], [4.869, 4.063, 5.666], [6.186, 2.751, 11.683], [4.868, 2.918, 8.0], [9.285, 6.987, 6.312], [3.149, 9.836, 8.869], [6.969, 4.649, 13.135], [9.59, 3.572, 8.639], [6.321, 9.27, 5.379], [5.358, 1.447, 11.345], [9.541, 9.507, 8.22], [2.326, 0.473, 11.044], [3.066, 2.214, 6.079], [2.819, 5.516, 10.483], [0.346, 6.641, 5.921], [5.972, 4.634, 22.805], [9.71, 4.614, 22.622], [11.307, 0.255, 23.206], [4.309, 0.85, 25.377], [2.214, 7.814, 22.129], [9.558, 9.941, 24.898], [2.72, 9.646, 22.782], [7.807, 7.536, 26.911], [5.991, 10.132, 22.828], [7.528, 8.737, 22.804], [7.675, 3.587, 22.632], [8.178, 2.187, 21.262], [11.308, 6.097, 25.388], [4.304, 4.723, 26.862], [9.562, 3.433, 26.484], [9.43, 0.478, 21.097], [6.06, 8.684, 26.482], [7.965, 6.125, 23.206], [2.56, 7.213, 25.096], [6.057, 1.968, 25.091], [6.059, 7.216, 25.093], [4.306, 9.974, 26.845], [9.904, 8.212, 21.807], [11.626, 8.203, 20.28], [5.446, 8.364, 19.738], [9.96, 2.655, 22.287], [0.719, 10.052, 15.599], [11.391, 5.45, 23.308], [11.307, 7.536, 26.911], [4.309, 6.096, 25.388], [6.021, 6.227, 21.438], [11.349, 1.393, 21.264], [4.611, 8.78, 22.234], [10.411, 6.988, 19.336], [7.808, 6.1, 25.385], [2.768, 4.413, 22.801], [11.312, 2.283, 26.905], [3.976, 3.419, 18.678], [9.559, 8.687, 26.483], [4.307, 4.74, 12.67], [9.564, 4.692, 24.905], [2.563, 1.967, 25.086], [2.554, 9.939, 24.898], [7.24, 10.368, 13.699], [7.811, 9.979, 26.854], [1.276, 1.91, 19.411], [6.064, 9.94, 24.899], [11.313, 4.725, 26.862], [9.365, 9.859, 22.778], [4.308, 2.28, 26.911], [3.303, 5.107, 20.949], [6.159, 3.12, 20.525], [6.054, 4.689, 24.906], [6.058, 3.432, 26.486], [11.315, 9.658, 18.479], [7.809, 4.726, 26.856], [3.996, 7.038, 21.236], [2.141, 3.721, 19.744], [9.942, 5.027, 19.293], [4.202, 5.991, 23.248], [9.557, 7.216, 25.094], [11.31, 0.848, 25.378], [7.808, 2.286, 26.907], [2.559, 8.683, 26.482], [7.808, 0.85, 25.379], [4.311, 7.533, 26.914], [11.308, 9.977, 26.853], [9.56, 1.967, 25.091], [5.369, 10.716, 18.271], [4.245, 0.539, 23.274], [2.561, 3.432, 26.484], [2.559, 4.688, 24.903], [6.259, 9.818, 19.357], [5.7, 3.678, 18.913], [2.246, 2.763, 21.722], [1.908, 10.137, 21.009], [4.961, 10.367, 15.467], [9.009, 6.71, 12.474], [5.446, 5.281, 14.085], [11.093, 4.543, 20.875], [7.76, 0.737, 23.21], [6.51, 10.838, 20.844], [10.25, 1.521, 17.246], [4.384, 1.078, 12.596], [10.653, 8.792, 13.307], [0.232, 6.937, 12.76], [7.86, 7.17, 21.519], [9.566, 4.878, 14.883], [8.603, 5.802, 15.926], [6.146, 2.296, 14.834], [4.623, 4.547, 15.311], [6.552, 2.852, 17.722], [8.805, 5.568, 21.008], [4.513, 3.425, 22.994], [6.406, 0.652, 15.135], [8.845, 3.217, 19.795], [7.749, 9.443, 18.71], [5.08, 6.91, 14.051], [6.939, 5.75, 15.406], [0.975, 0.391, 17.264], [2.478, 1.082, 17.13], [11.591, 4.529, 18.332], [9.171, 7.396, 15.934], [2.842, 7.525, 19.689], [8.639, 5.159, 17.522]]}, "run_times": ["melt and quench of 2 cells with the learned potential PET-MAD, 64 runs (177 atoms): 2,347 to 5,969 s each on 4 vCPUs (AMD EPYC, Intel Xeon).", "r²SCAN relaxation, 125 runs (177 atoms): 145 to 1,381 s each on 16 vCPUs (AMD EPYC, Intel Xeon).", "HSE06 single point, 3 runs (177 atoms): 746 to 1,164 s each on 16 vCPUs (AMD EPYC)."]}